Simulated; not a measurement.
{"formula": "CsK2SbS4", "space_group": "I-42m", "property": "refractive index and optical absorption", "method": {"name": "r²SCAN+rVV10 by independent particles, moved to HSE06's gap, without excitons, local fields, phonons or spin–orbit coupling", "program": "dft", "known_error": "In our tests on 54 crystals with direct gaps over 1.2 eV, it missed the refractive index measured below the gap by 3% on average, while Abbe numbers were about a quarter too high, and absorption near the edge was often only half the measured."}, "notes": ["If p, d or f levels of Sb form a band edge, spin–orbit coupling mixes them, which can brighten a weak or forbidden transition, though not one that parity forbids.", "The onsets share the error of HSE06's gap. In our tests on 150 semiconductors to which it gave 1 to 4 eV, HSE06 missed the measured gap by 0.3 eV on average, and was up to about 1 eV too narrow in ionic ones.", "Coordinates of k are in the reciprocal axes of the conventional cell.", "The remaining notes are on the crystal's structure and ground state.", "The gap in r²SCAN+rVV10 is typically 20 to 30% too narrow, by our tests."], "values": {"refractive_index_at_long_wavelengths": 1.89, "electronic_permittivity": 3.57, "refractive_index_at_589_nm": 1.96, "refractive_index_at_589_nm_by_polarisation": {"across c": 1.97, "along c": 1.94}, "birefringence_at_long_wavelengths": 0.027, "birefringence_at_589_nm": 0.028, "abbe_number": 18, "onset_of_direct_absorption_at_1_per_μm_eV": 3.81, "onset_above_band_gap_eV": 0.23, "onset_of_direct_absorption_at_10_per_μm_eV": 4.01, "direct_absorption_at_589_nm_per_μm": 0, "efficiency_of_an_ideal_solar_cell_0.5_μm_thick_by_direct_absorption_percent": 0.3}, "structure": {"cell": {"a": 7.937, "c": 8.725}, "sites": [["Cs", "2a", 0, 0, 0], ["K", "4d", 0, 0.5, 0.25], ["Sb", "2b", 0, 0, 0.5], ["S", "8i", 0.1747, 0.1747, 0.3534]], "relaxed_in": "r²SCAN+rVV10", "starting_structure": "a calculated one from the Alexandria database"}, "ground_state": {"method": "r²SCAN+rVV10", "program": "dft", "energy_above_hull_meV_per_atom": 55, "magnetic_order": "none"}, "notes_on_the_results": {"notes": ["Every transition is moved up by 0.80 eV, which makes the least direct gap 3.58 eV, as in HSE06. That is also its band gap, to within 0.02 eV.", "The transition across r²SCAN+rVV10's least direct gap, at the zone-boundary point k = (0, 0, 1), is weak: its Kane energy 2|p|²/m is 0.03 eV, as a mean over polarisations (0.04 across c and 0.00 along c). That is summed over the 2 transitions within about 0.03 eV of the lowest. The first transition at that point whose mean Kane energy is 1 eV or more lies 1.93 eV higher.", "The polarisations' onsets lie close together: their spread, from where one reaches 1 per μm to where all do, is 0.04 eV.", "Up to 11 eV, the mean ε₂, smoothed by 0.1 eV, has peaks of 3.0 at 4.4 eV, 8.3 at 6.8 eV and 5.7 at 8.5 eV."]}, "run_times": {"this_property": ["HSE06 single point (8 atoms, 32 k-points): 15 s on 16 vCPUs (AMD EPYC).", "r²SCAN+rVV10 single point with independent-particle optics (8 atoms, 4×4×4 k-mesh, 81 bands, k·p interpolation between the k-points): 45 s on 4 vCPUs (Intel Xeon).", "r²SCAN+rVV10 single point with independent-particle optics (8 atoms, 4×4×4 k-mesh, 1 k-point for the optics, 20 empty bands): 28 s on 4 vCPUs (Intel Xeon).", "Together these used 8.9 vCPU-minutes."]}}